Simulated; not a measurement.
{"conductor": "Ru (hcp)", "grain_boundary": "asymmetric 22° boundary (10 -9 -1 7)/(5 -11 6 7)", "guest": "O", "series": ["O at the asymmetric 22° boundary (10 -9 -1 7)/(5 -11 6 7) of Ru (hcp)", "3.37 guests per nm² at the asymmetric 22° boundary (10 -9 -1 7)/(5 -11 6 7) of Ru (hcp)"], "method_of_the_energies": "Plane-wave PAW DFT in our DFT code, at 0 K, without vibrations or spin–orbit coupling. The periodic cell has 278 atoms, and two boundaries about 16 Å apart, which an inversion makes alike. r²SCAN relaxed its atoms (to 0.015 eV/Å, on a coarser mesh, and without the program's test for saddles) and its third vector. The energies are single points on a mesh of 18 k-points in the whole zone, in a single layer along the normal, with a Gaussian smearing of 0.15 eV extrapolated to none, and with the search for lower electronic states on. Those in PBEsol and RPBE are on r²SCAN's structures, scaled evenly to each method's own bulk volume. The plane waves fade out smoothly around 540 eV in r²SCAN, 510 eV in PBEsol and 510 eV in RPBE. The segregation energy is the mean cost of moving a guest to the boundary from the perfect crystal, so a negative one favours the boundary. In the perfect crystal the guest has the lowest of 3 forms that r²SCAN relaxed, in holes that a learned potential proposed or in an atom's place. That cell is fixed, and has 144 sites and 66 k-points. Any of the host's atoms that are gained or lost count at the bulk's energy. The clean boundary has the same cutoffs and k-points.", "method_of_the_resistance": "Landauer transmission at zero bias between two semi-infinite perfect crystals, from plane-wave PAW DFT in our DFT code, in r²SCAN, PBEsol and LAK (the meta-GGA of Lebeda, Aschebrock and Kümmel), all on one structure. The junction's potential comes from a slab of 403 atoms, with about 15 Å or more of each crystal, k-points that span 38 Å or more, a Gaussian smearing of 0.1 eV and no search for lower electronic states. Each crystal's potential comes from a bulk run of its own. The plane waves fade out smoothly around 540 eV in r²SCAN, 510 eV in PBEsol and 570 eV in LAK. The conductance per area, G, is averaged over the electrons' energies at 300 K, with the atoms at rest, and is summed over 50 inequivalent k-points in r²SCAN, on a fixed mesh of 12×8. With G₁ and G₂ the perfect crystals' ballistic conductances, the specific resistance is 1/G − (1/G₁ + 1/G₂)/2, a formula that takes the arriving electrons' directions to be randomised. 1 fΩ m² is 10⁻¹⁵ Ω m². The junction is one boundary of the periodic cell, cut midway to the next on each side, and not relaxed again. The program's second, refined self-consistent run was left out.", "structure_found_by": "The clean boundary is the lowest that r²SCAN relaxed after a search on learned potentials. Each of its repeats was given 4 guests. 2 independent searches, and one more from their best, made 4,496 trials on the learned NEP89 and PET-MAD-XS, many with annealing, that varied the guests' places and the host's atoms. The learned PET-MAD ranked the best, and another learned potential annealed the lowest again. r²SCAN relaxed 10 candidates, and this is the lowest that ended soundly, as the relaxation's mesh ranked them. No larger repeat was tried, and the search kept the boundary to a layer about 10 Å thick. The host could rebuild, so the added resistance includes any change of the host's own form, and the segregation energy any gain that the clean boundary's search had missed.", "tests": "For three lone O and C atoms at such boundaries in Ru and Cu, finer meshes at the boundary changed the segregation energy by at most 0.025 eV (2.5%). A finer sum over k-points, with 15 Å of each crystal in place of 11, changed the added resistance by at most 3% of itself. Thicker grains weren't tested with a guest. Without one, grains about 1.7 times as thick changed the resistance by 7% in MoSi2, by 4% in Cu and by under 2% in seven other conductors. On 15 ordered grain boundaries in 11 conductors, 25 Å of each crystal in the slab changed the resistance by at most 0.5%. As a second code, SIESTA with TBtrans repeated 21 of our smaller general boundaries and faults in PBEsol, on the same structures and by the same formula. Of those, 9 had guests, and all were drawn at random. Our DFT code's whole resistance differed from SIESTA's by a median 0.9%, and by at most 19%.", "lab_check": "We found no usable measurement of what a known amount of an impurity adds to a boundary's resistance. On elemental metals' clean boundaries this method missed its lab check, as in earlier studies, since real polycrystals resisted up to several times as much. These energies haven't been compared with measurements.", "geometry": {"chosen": "At random, from the boundaries with unlike planes on the two sides that fit a small periodic cell, are turned by over 15° and lie over 10° from a symmetric one. It stands for a general boundary, but isn't a draw from a real film's.", "lower grain": {"plane": "(10 -9 -1 7)", "along_x": "[-1 -4 5 -3]"}, "upper grain": {"plane": "(5 -11 6 7)", "along_x": "[-4 -1 5 -3]"}, "disorientation_deg": 22, "that_smallest_equivalent_rotation's_axis_from_the_boundary's_normal_deg": 68, "largest_strain_of_either_grain_in_the_plane_percent": 0.0, "r²SCAN_lattice_constants_A": [2.704, 2.704, 4.262]}, "doubts": ["Some of these results are doubtful; see the notes after them."], "guests_per_nm2": 3.37, "segregation_energy_eV": {"r²SCAN": -2.49, "PBEsol": -2.55, "RPBE": -2.36}, "resistance": {"r²SCAN": {"specific_resistance_fOhm_m2": 0.798, "conductance_per_fOhm_m2": 0.7006, "perfect_crystal's_ballistic_conductance_per_fOhm_m2": {"lower grain": 1.57, "upper grain": 1.61}, "percent_of_channels_reflected": {"lower grain": 55.4, "upper grain": 56.4}, "percent_that_must_reflect_for_want_of_a_channel_at_the_same_wavevector_of_this_cell": {"lower grain": 2.0, "upper grain": 4.0}, "change_in_the_resistance_on_every_other_k_point_percent": -0.1}, "PBEsol": {"specific_resistance_fOhm_m2": 0.796, "conductance_per_fOhm_m2": 0.7001, "perfect_crystal's_ballistic_conductance_per_fOhm_m2": {"lower grain": 1.56, "upper grain": 1.6}, "percent_of_channels_reflected": {"lower grain": 55.2, "upper grain": 56.2}, "percent_that_must_reflect_for_want_of_a_channel_at_the_same_wavevector_of_this_cell": {"lower grain": 2.0, "upper grain": 5.0}, "change_in_the_resistance_on_every_other_k_point_percent": -0.1}, "LAK": {"specific_resistance_fOhm_m2": 0.808, "conductance_per_fOhm_m2": 0.6964, "perfect_crystal's_ballistic_conductance_per_fOhm_m2": {"lower grain": 1.57, "upper grain": 1.61}, "percent_of_channels_reflected": {"lower grain": 55.8, "upper grain": 56.8}, "percent_that_must_reflect_for_want_of_a_channel_at_the_same_wavevector_of_this_cell": {"lower grain": 2.0, "upper grain": 4.0}, "change_in_the_resistance_on_every_other_k_point_percent": 0.0}}, "its_range_across_methods_as_percent_of_their_mean": 1.5, "resistivity_that_one_such_boundary_across_a_line_every_10_nm_would_add_uOhm_cm": {"r²SCAN": 7.98, "PBEsol": 7.96, "LAK": 8.08}, "the_clean_boundary": {"r²SCAN_energy_J_m2": 2.03, "specific_resistance_fOhm_m2": {"r²SCAN": 0.662, "PBEsol": 0.668, "LAK": 0.664}}, "added_resistance": {"fOhm_m2": {"r²SCAN": 0.136, "PBEsol": 0.128, "LAK": 0.144}, "as_percent_of_the_clean": {"r²SCAN": 20.5, "PBEsol": 19.2, "LAK": 21.7}, "agreement": "Every method has the resistance rise.", "fOhm_m2_on_every_other_k_point": {"r²SCAN": 0.137, "PBEsol": 0.129, "LAK": 0.145}}, "the_boundary": {"about": "In r²SCAN, against the perfect crystal with as many atoms. An atom is disturbed if its dozen or so nearest neighbours lie, as a root mean square, over 0.26 Å from their places on either side. Those counts, the distances and the holes are of the host's atoms alone. A guest's neighbours reach to 1.25 times its shortest bond to another element, allowing for the atoms' sizes.", "guests": [{"height_over_the_boundary's_plane_A": 0.4, "neighbours_A": [["Ru", 2.03], ["Ru", 2.04], ["Ru", 2.1], ["Ru", 2.11]], "Voronoi_volume_A3": 11.5, "Bader_charge_e": -0.98}, {"height_over_the_boundary's_plane_A": -0.3, "neighbours_A": [["Ru", 1.96], ["Ru", 1.98], ["Ru", 2.0]], "Voronoi_volume_A3": 12.5, "Bader_charge_e": -0.95}, {"height_over_the_boundary's_plane_A": -1.0, "neighbours_A": [["Ru", 1.93], ["Ru", 1.96], ["Ru", 1.97]], "Voronoi_volume_A3": 12.0, "Bader_charge_e": -0.94}, {"height_over_the_boundary's_plane_A": 0.2, "neighbours_A": [["Ru", 1.96], ["Ru", 2.0], ["Ru", 2.01], ["Ru", 2.22]], "Voronoi_volume_A3": 11.6, "Bader_charge_e": -0.97}], "the_guest_in_the_bulk": {"sort": "an added atom", "neighbours_A": [["Ru", 1.88], ["Ru", 1.91], ["Ru", 1.91], ["Ru", 1.91]], "Voronoi_volume_A3": 9.9, "Bader_charge_e": -0.98}, "with_the_guests": {"repeat's_area_A2": 118.5, "excess_volume_A3_per_A2": 0.51, "disturbed_atoms_per_nm2": 34.6, "thickness_of_their_layer_A": 6.0, "change_in_pairs_within_3.24_A_per_nm2": {"Ru–Ru": -23.6}, "shortest_distances_A": {"Ru–Ru": {"here": 2.42, "in_the_bulk": 2.64}}, "roomiest_hole's_distance_to_its_atoms_A": {"here": 2.31, "in_the_bulk": 1.89}}, "clean": {"repeat's_area_A2": 118.5, "excess_volume_A3_per_A2": 0.27, "disturbed_atoms_per_nm2": 32.1, "thickness_of_their_layer_A": 5.0, "change_in_pairs_within_3.24_A_per_nm2": {"Ru–Ru": -13.5}, "shortest_distances_A": {"Ru–Ru": {"here": 2.38, "in_the_bulk": 2.64}}, "roomiest_hole's_distance_to_its_atoms_A": {"here": 2.12, "in_the_bulk": 1.89}}}, "structure": {"repeat_in_the_plane_A": [[8.3278, 0.0, 0.0], [3.4715, 14.2352, 0.0]], "lower_crystal": {"fills_the_heights_below_A": 0.0, "vectors_A": [[-8.3278, 0.0, 0.0], [-3.4715, -14.2352, 0.0], [-2.1951, 1.5626, 0.2277]], "atoms_A": [["Ru", 7.104, 7.653, -0.095], ["Ru", 6.452, 6.411, 2.144]]}, "atoms_between_A": [["Ru", 4.691, 6.588, 0.103], ["Ru", 4.899, 9.216, 0.14], ["Ru", 2.503, 8.138, 0.332], ["Ru", 2.72, 10.776, 0.353], ["Ru", 8.645, 9.694, 0.55], ["Ru", 8.854, 12.345, 0.581], ["Ru", 6.443, 11.276, 0.794], ["Ru", 6.645, 13.902, 0.815], ["Ru", 4.241, 12.825, 1.014], ["Ru", 0.981, 1.223, 1.042], ["Ru", 6.924, 0.169, 1.218], ["Ru", 7.114, 2.797, 1.272], ["Ru", 4.703, 1.723, 1.45], ["Ru", 4.91, 4.351, 1.476], ["Ru", 2.512, 3.277, 1.684], ["Ru", 2.733, 5.913, 1.741], ["Ru", 8.648, 4.848, 1.908], ["Ru", 8.862, 7.485, 1.972], ["Ru", 6.427, 6.41, 2.118], ["Ru", 6.663, 9.026, 2.17], ["Ru", 4.254, 7.98, 2.379], ["Ru", 4.471, 10.62, 2.459], ["Ru", 10.397, 9.558, 2.611], ["Ru", 10.616, 12.175, 2.665], ["Ru", 8.199, 11.066, 2.8], ["Ru", 8.426, 13.735, 2.855], ["Ru", 6.005, 12.667, 3.067], ["Ru", 2.745, 1.062, 3.123], ["Ru", 0.337, -0.013, 3.318], ["Ru", 8.896, 2.636, 3.333], ["Ru", 6.645, 4.213, 3.487], ["Ru", 6.493, 1.551, 3.518], ["Ru", 4.246, 3.117, 3.724], ["Ru", 4.493, 5.714, 3.784], ["Ru", 2.075, 4.69, 3.985], ["Ru", 2.279, 7.343, 4.032], ["Ru", 8.411, 8.857, 4.177], ["Ru", 8.143, 6.251, 4.215], ["Ru", 6.032, 7.744, 4.395], ["Ru", 6.216, 10.391, 4.4], ["Ru", 3.827, 9.39, 4.714], ["Ru", 4.054, 12.01, 4.775], ["Ru", 10.153, 13.555, 4.886], ["Ru", 10.056, 10.898, 4.902], ["Ru", 7.724, 12.464, 4.99], ["Ru", 4.485, 0.901, 5.076], ["Ru", 2.287, 2.44, 5.386], ["Ru", 5.643, 14.046, 5.448], ["Ru", 8.215, 1.384, 5.463], ["Ru", 8.364, 4.009, 5.511], ["Ru", 6.042, 2.919, 5.68], ["Ru", 4.005, 7.102, 5.97], ["Ru", 3.796, 4.441, 6.069], ["O", 8.59, 11.119, 6.136], ["Ru", 1.528, 6.119, 6.169], ["Ru", 6.246, 5.47, 6.246], ["Ru", 10.252, 8.67, 6.311], ["Ru", 7.661, 7.706, 6.427], ["Ru", 5.678, 9.075, 6.617], ["Ru", 5.906, 11.694, 6.72], ["O", 9.691, 13.557, 6.817], ["Ru", 3.434, 10.847, 7.136], ["Ru", 7.739, 13.642, 7.233], ["O", 0.223, 0.927, 7.383], ["Ru", 1.5, 4.035, 7.485], ["Ru", 4.919, 1.872, 7.584], ["O", 8.693, 9.008, 7.587], ["Ru", 4.257, 13.314, 7.713], ["Ru", 2.37, 1.217, 7.852], ["Ru", 7.105, 3.514, 7.96], ["Ru", 8.131, 10.983, 8.04], ["Ru", 3.248, 5.91, 8.085], ["Ru", 3.832, 8.526, 8.285], ["Ru", 7.857, 5.938, 8.34], ["Ru", 10.148, 12.67, 8.502], ["Ru", 3.478, 3.443, 8.784], ["Ru", 5.731, 10.23, 8.84], ["Ru", 9.736, 7.697, 8.862], ["Ru", 7.304, 1.053, 8.95], ["Ru", 5.485, 5.17, 9.048], ["Ru", 6.345, 12.74, 9.159], ["Ru", 10.384, 10.226, 9.384], ["Ru", 6.01, 7.713, 9.512], ["Ru", 0.987, 2.704, 9.529], ["Ru", 4.918, 0.208, 9.66], ["Ru", 3.984, 11.887, 9.83], ["Ru", 1.592, 5.265, 9.893], ["Ru", 5.625, 2.722, 10.068], ["Ru", 7.957, 9.421, 10.135], ["Ru", 1.181, 0.191, 10.227], ["Ru", 3.601, 6.932, 10.352], ["Ru", 8.595, 11.943, 10.484], ["Ru", 7.559, 4.392, 10.546], ["Ru", 4.221, 9.422, 10.767], ["Ru", 3.185, 1.868, 10.803], ["Ru", 8.183, 6.915, 10.904], ["Ru", 10.546, 13.626, 10.96], ["Ru", 3.826, 4.409, 11.183], ["Ru", 6.2, 11.109, 11.26], ["Ru", 7.753, 1.904, 11.434], ["Ru", 10.157, 8.588, 11.437], ["Ru", 5.791, 6.106, 11.64], ["Ru", 6.86, 13.642, 11.648], ["Ru", 10.789, 11.117, 11.85], ["Ru", 1.415, 3.596, 11.921], ["Ru", 6.421, 8.611, 12.076], ["Ru", 5.355, 1.083, 12.165], ["Ru", 2.06, 6.117, 12.347], ["Ru", 4.434, 12.831, 12.348], ["Ru", 6.014, 3.635, 12.551], ["Ru", 8.379, 10.308, 12.563], ["Ru", 1.617, 1.103, 12.788], ["Ru", 4.027, 7.816, 12.844], ["Ru", 9.051, 12.842, 13.012], ["Ru", 7.979, 5.316, 13.042], ["Ru", 4.665, 10.353, 13.25], ["Ru", 3.598, 2.801, 13.267], ["Ru", 8.621, 7.829, 13.456], ["Ru", 7.554, 0.296, 13.506], ["Ru", 4.257, 5.332, 13.695], ["Ru", 6.636, 12.034, 13.735], ["Ru", 8.204, 2.829, 13.925], ["Ru", 10.585, 9.526, 13.953], ["Ru", 3.822, 0.323, 14.154], ["Ru", 6.222, 7.021, 14.171], ["Ru", 11.238, 12.05, 14.371], ["Ru", 1.844, 4.519, 14.425], ["Ru", 6.867, 9.548, 14.594], ["Ru", 5.795, 2.018, 14.646], ["Ru", 2.486, 7.05, 14.836], ["Ru", 4.887, 13.741, 14.864], ["Ru", 6.448, 4.543, 15.061], ["Ru", 8.837, 11.239, 15.092], ["Ru", 2.071, 2.037, 15.285], ["Ru", 4.456, 8.732, 15.32], ["Ru", 9.487, 13.766, 15.511], ["Ru", 8.411, 6.229, 15.553], ["Ru", 5.113, 11.262, 15.738], ["Ru", 4.045, 3.727, 15.786]], "upper_crystal": {"fills_the_heights_above_A": 15.874, "vectors_A": [[-8.3278, 0.0, 0.0], [-3.4715, -14.2352, 0.0], [-4.3766, -2.5046, 0.2277]], "atoms_A": [["Ru", 10.594, 9.528, 13.957], ["Ru", 9.064, 8.757, 15.969]]}}, "notes_on_the_results": {"doubts": ["Fewer than two of the independent searches ended on a form that r²SCAN puts within 0.03 J/m² of this one, so a lower one may well exist."]}, "run_times": ["search for the boundary's low forms, on the learned potentials NEP89, PET-MAD-XS and PET-MAD, 3 runs: 4,370 to 4,455 s each on 32 vCPUs (AMD EPYC, Intel Xeon).", "anneals by molecular dynamics, and relaxations with a learned potential, and not DFT (278 atoms): 362 s on one shared H100.", "r²SCAN relaxation of a form of the boundary, in our DFT code, 10 runs (278 atoms): 316 to 1,276 s each on 32 vCPUs (AMD EPYC 9755, Intel Xeon).", "r²SCAN single points of the grains' perfect crystals, in our DFT code, 2 runs (2 atoms): 7 to 12 s each on one H200.", "r²SCAN relaxation of the clean boundary, in our DFT code (270 atoms): 11 s on one H200.", "relaxations of the guest in the perfect crystal's holes, on the learned potential PET-MAD (145 atoms): 95 s on 16 vCPUs (Intel Xeon).", "r²SCAN relaxation of the guest in the perfect crystal, in our DFT code, 3 runs (144 to 145 atoms): 184 to 344 s each on 16 vCPUs (AMD EPYC).", "r²SCAN single point of the perfect supercell, in our DFT code (144 atoms): 56 s on 16 vCPUs (AMD EPYC).", "r²SCAN single point of the guest in the perfect crystal, in our DFT code (145 atoms): 90 s on one H200.", "r²SCAN single point of the perfect supercell, in our DFT code (144 atoms): 72 s on one H200.", "PBEsol relaxation of the bulk, in our DFT code (2 atoms): 8 s on 16 vCPUs (AMD EPYC).", "PBEsol single point of the guest in the perfect crystal, in our DFT code (145 atoms): 56 s on one H200.", "PBEsol single point of the perfect supercell, in our DFT code (144 atoms): 40 s on one H200.", "RPBE relaxation of the bulk, in our DFT code (2 atoms): 9 s on 16 vCPUs (AMD EPYC).", "RPBE single point of the guest in the perfect crystal, in our DFT code (145 atoms): 57 s on one H200.", "RPBE single point of the perfect supercell, in our DFT code (144 atoms): 44 s on one H200.", "r²SCAN single point of the bicrystal with its guests, in our DFT code (278 atoms): 180 s on one H100.", "PBEsol single point of the bicrystal with its guests, in our DFT code (278 atoms): 94 s on one H100.", "PBEsol single points of the grains' perfect crystals, in our DFT code (2 atoms): 11 s on one H200.", "RPBE single point of the bicrystal with its guests, in our DFT code (278 atoms): 114 s on one H100.", "RPBE single points of the grains' perfect crystals, in our DFT code (2 atoms): 26 s on one H200.", "r²SCAN single point of the bicrystal, in our DFT code (270 atoms): 165 s on one H200.", "PBEsol single point of the bicrystal, in our DFT code (270 atoms): 92 s on one H200.", "RPBE single point of the bicrystal, in our DFT code (270 atoms): 92 s on one H200.", "r²SCAN transmission in our DFT code (403 atoms): 796 s on one H100.", "PBEsol transmission in our DFT code (403 atoms): 447 s on one H100.", "LAK transmission in our DFT code (403 atoms): 980 s on one H100.", "r²SCAN transmission in our DFT code (399 atoms): 454 s on one H200.", "PBEsol transmission in our DFT code (399 atoms): 405 s on one H200.", "LAK transmission in our DFT code (399 atoms): 567 s on one H200.", "r²SCAN relaxation of the boundary with its guests taken out again, in our DFT code (270 atoms): 30 s on one H100."]}